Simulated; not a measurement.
{"formula": "SrAg(SeO3)2", "space_group": "C2/c", "property": "dielectric response", "method": {"name": "r²SCAN finite displacements for the vibrations and the Born charges, by forces and Berry phases, and HSE06 perturbation theory for the electronic permittivity, at 0 K, in its magnetic order and averaged over that order's domains", "program": "dft", "known_error": "In our tests of this method on magnetic insulators in which HSE06 gave a value, most of them with a U, the electronic permittivity was typically 5% from the measured one (12 crystals, whose mean errors reached 10%), and the static one typically 7% (15, many measured at room temperature, whose mean errors reached 21%), but no tested crystal had a moment on a 4d or 5d metal."}, "notes": ["Perturbation theory here doesn't take r²SCAN with spin, so the electronic permittivity is HSE06's, on the same structure.", "The indices and the reflectance, at normal incidence, hold well below the gap and above the vibrations, and the polarisability is by Clausius and Mossotti's relation. A single permittivity is a mean over directions, and the single index and the reflectance follow from the mean electronic permittivity. The principal indices are listed lowest first, and the birefringence is their spread.", "Tensors have x along a and y in the plane of a and b, and a Born tensor is that of the atom at its site's listed position, with a row for each direction of the field. An element's sites are numbered in the structure's order.", "The listed frequencies are harmonic, at Γ and transverse, with each degenerate set given once. Stability away from Γ wasn't calculated.", "The remaining notes are on the crystal's structure and ground state.", "r²SCAN can choose the wrong magnetic order, or give one to a crystal that really has none."], "caution": "Some of these results are doubtful; see the notes after them.", "structure": {"cell": {"a": 7.961, "b": 5.351, "c": 15.417, "beta": 90.88}, "sites": [["Ag", "4a", 0, 0, 0], ["Sr", "4e", 0, 0.0598, 0.25], ["Se", "8f", 0.1372, 0.4977, 0.1019], ["O", "8f", 0.0367, 0.2206, 0.614], ["O", "8f", 0.0336, 0.299, 0.4087], ["O", "8f", 0.1964, 0.4362, 0.204]], "relaxed_in": "r²SCAN", "starting_structure": "a calculated one from the Open Quantum Materials Database"}, "values": {"static_permittivity": 7.48, "electronic_permittivity": 3.65, "ionic_permittivity": 3.83, "refractive_index": 1.91, "principal_refractive_indices": [1.665, 1.914, 2.121], "birefringence": 0.457, "reflectance_below_the_gap": 0.098, "electronic_polarisability_Å3_per_formula_unit": 18.4, "static_permittivity_tensor": [[5.79, 0, 0.91], [0, 9.79, 0], [0.91, 0, 6.85]], "electronic_permittivity_tensor": [[2.94, 0, 0.35], [0, 4.5, 0], [0.35, 0, 3.5]], "born_charges_e": [{"site": "Ag", "mean": 1.86, "tensor": [[0.99, -0.09, 0.25], [-0.33, 2.74, -0.25], [0.04, 0.02, 1.86]]}, {"site": "Sr", "mean": 2.69, "tensor": [[2.43, 0, 0.04], [0, 2.33, 0], [0.18, 0, 3.31]]}, {"site": "Se", "mean": 2.84, "tensor": [[2.34, -0.07, 0.56], [0.66, 4.18, 0.35], [1.28, -0.38, 1.99]]}, {"site": "O1", "mean": -1.74, "tensor": [[-1.09, -0.62, 0.07], [-1.06, -2.98, 0.09], [-0.35, -0.47, -1.13]]}, {"site": "O2", "mean": -1.72, "tensor": [[-1.57, 0.7, 0], [1.59, -2.43, 0.41], [-0.61, 0.5, -1.15]]}, {"site": "O3", "mean": -1.66, "tensor": [[-1.39, 0, -0.77], [-0.15, -1.31, 0.16], [-0.43, 0.39, -2.29]]}], "infrared_active_frequencies_cm-1": [48, 59, 80, 84, 94, 109, 116, 124, 133, 158, 168, 172, 189, 196, 246, 262, 268, 287, 363, 368, 451, 452, 497, 513, 635, 638, 713, 737, 827, 851], "permittivity_that_each_adds": [0.03, 0.02, 0.0, 0.02, 0.29, 0.04, 0.29, 0.09, 0.24, 0.6, 0.1, 0.02, 0.01, 0.05, 0.52, 0.02, 0.23, 0.0, 0.02, 0.14, 0.0, 0.03, 0.12, 0.0, 0.05, 0.6, 0.2, 0.02, 0.07, 0.0], "other_optical_frequencies_cm-1": [34, 56, 73, 85, 107, 108, 112, 130, 158, 160, 182, 213, 232, 251, 258, 354, 356, 407, 410, 488, 489, 640, 640, 736, 737, 853, 857], "highest_polar_longitudinal_frequency_cm-1": 861}, "ground_state": {"method": "r²SCAN", "program": "dft", "energy_above_hull_meV_per_atom": 58, "magnetic_order": "antiferromagnetic"}, "notes_on_the_results": {"notes": ["Of the 3.83 that the ions add to the mean permittivity, 0.60 comes from the vibration at 158 cm⁻¹ (kinetic energy 61% Sr, 19% Se and 15% O), 0.60 from that at 638 cm⁻¹ (83% O and 17% Se) and 0.52 from that at 246 cm⁻¹ (72% O and 21% Ag). The lowest vibration that adds 0.1 or more is at 94 cm⁻¹ (36% Sr, 30% Ag and 25% O), and adds 0.29. The polar vibrations' mean frequency, weighted by what each adds and taken over inverse squares, is 175 cm⁻¹. That leaves out those under 94 cm⁻¹, which together add only 0.07.", "The lowest optical vibration's kinetic energy is 37% Se, 33% Sr and 30% O, and the highest one's 85% O and 15% Se.", "Where the gap without exact exchange is narrow or closed, as it is here, HSE06's electronic permittivity can be far off.", "The structure's symmetry forbids piezoelectricity.", "For comparison, the crystal was relaxed again and calculated wholly in PBEsol, with a U of 5 eV on Ag. Its volume there is 1.0% smaller. Its gap on the k-mesh is then 0.85 eV. That gives a mean electronic permittivity of 4.73 and a static one of 8.96, with the lowest vibration at 32 cm⁻¹. That relaxation, and any run in PBEsol with phonons or Berry phases, count in this record's times, but not in its values.", "The remaining notes are on the crystal's structure and ground state.", "Without a U, the gap in r²SCAN of a compound with moments on an open d shell can be several times too narrow."]}, "run_times": {"this_property": ["r²SCAN finite-difference Γ-point phonons with their ground state (40 atoms, 36 k-points, spin-polarised): 63 min on 16 vCPUs (Intel Xeon).", "r²SCAN single point with Berry-phase polarisation, 61 runs (40 atoms, 120 k-points, spin-polarised): 86 s to 12 min each on 16 vCPUs, summing to 3.9 h.", "HSE06 single point (40 atoms, 16 k-points, spin-polarised): 2.6 min on 16 vCPUs (Intel Xeon).", "HSE06 DFPT permittivity and Born charges with their ground state (40 atoms, 16 k-points, further k-points of its own for the field's response, spin-polarised): 42 min on 32 vCPUs (Intel Xeon).", "PBEsol+U single point, 3 runs (40 atoms, spin-polarised): from 15 s (16 k-points) to 29 s (64 k-points) on 16 vCPUs (AMD EPYC), summing to 62 s.", "PBEsol+U search for the lowest filling of the orbitals (40 atoms, 6 k-points, spin-polarised, light settings): 34 s on 4 vCPUs (AMD EPYC).", "PBEsol+U relaxation (40 atoms, 30 k-points, spin-polarised, 6 steps): 62 s on 16 vCPUs (AMD EPYC).", "PBEsol+U single point with band energies, 2 runs (40 atoms, 64 k-points, spin-polarised): 87 s (bands at 68 k-points) and 3.4 min (bands at 127 k-points) on 16 vCPUs (AMD EPYC).", "PBEsol+U DFPT Γ-point phonons, permittivity and Born charges with their ground state (40 atoms, 36 k-points, further k-points of its own for the field's response, spin-polarised): 25 min on 16 vCPUs (Intel Xeon).", "Together these used 110 vCPU-hours."]}}